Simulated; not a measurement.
{"fragment": "SiH2I2", "formula": "SiH2I2", "face": "tetragonal MoSi₂(110)", "about": "Part of a network of reactions for the thermal atomic layer deposition of MoSi2 on itself. The slab was cut from the crystal at rev-vdW-DF2's lattice (a = 3.215, c = 7.867 Å), and is 6.8 Å thick, with its lowest 50% of atoms held and Mo and Si outermost. In rev-vdW-DF2 its surface energy is 8% above that of the lowest face that was tried, (112), at chemical potentials midway between those of the film's equilibria with its two neighbouring solids. In rev-vdW-DF2's tests of this slab with Cl, CO and an adatom, a finer k-mesh than the energies' moved an energy of adsorption by up to 0.005 eV (0.2%), a wider cell (where the site was the same) by 0.007 eV (0.3%), and more held layers by 0.04 eV (2.1%), where the percentages are of those energies' mean size. The film is taken to be this form of the crystal, though it may grow in another, or be amorphous.", "method": "Plane-wave PAW DFT. rev-vdW-DF2 made the structures and vibrations, from starts that learned potentials proposed, and r²SCAN+rVV10, optB88-vdW and RPBE are single points on those structures. optB88-vdW is close kin to rev-vdW-DF2, so their agreement shows little, and RPBE has no dispersion, so it binds large fragments too weakly. A star marks what is adsorbed. Each fragment is alone in its cell on a clean face, where a film that grows is crowded and rough. Energies are electronic, with no zero-point energy unless they say so. The slab is Mo28Si56, with its lowest 42 atoms held, in a cell of 1.25 nm² by 22.5 Å, with a dipole correction. Its k-mesh is 2×2 shifted for structures and 3×3 for energies, which are extrapolated from a Gaussian smearing of 0.2 eV. Each energy had a search for lower electronic states. rev-vdW-DF2's also tested for a magnet, and the other methods have spin only where it found one. Free molecules and solids were relaxed in rev-vdW-DF2 too, in cells and meshes of their own, and each method has one cutoff for them and the slab. Atoms count as bonded within 1.22 times the sum of their covalent radii plus 0.1 Å, and hollows of different stacking aren't told apart. Wavenumbers are with the slab held still, so by the reduced mass the stretch of a bond to one of its atoms is too low, by up to about half where that atom is much the lighter.", "search": "The learned potential PET-MAD relaxed 112 starts, which were made by bringing the free molecule down onto the face, and as that could put its centre on the slab, 48 more that were docked. It then tried 64 changes to the lowest. Another learned potential relaxed 144 more starts. DFT relaxed 2 of the proposed structures.", "known_errors": ["Against 9 binding energies of H, O and small molecules on Ru, Rh and Ir, derived from measurements, the mean absolute error was 0.33 eV (29% of the mean size) in rev-vdW-DF2, 0.49 (43%) in r²SCAN+rVV10, 0.33 (29%) in optB88-vdW and 0.29 (25%) in RPBE. In rev-vdW-DF2, all of them were too strong. RPBE's error is mostly that of NH₃ and two alkanes, which it binds too weakly or not at all. In rev-vdW-DF2, 7 differences between them of over 0.2 eV (0.61 on average) were 25% off, and 100% had the right sign. So rev-vdW-DF2 missed our pass mark (0.2 eV and 25%, with differences under 50% off and 85% right in sign). Trends between faces are barely tested. No measured case had a halogen, a precursor or a large ligand, or was on Mo or a compound.", "A random 75 early fragments were searched again, about three times as hard and from another seed. In rev-vdW-DF2 that found a state over 0.1 eV lower (3% of a mean formation energy) in 6 of them, by at most 0.8 eV. The larger ones among them had had about 50 to 65 starts on PET-MAD, where later ones have 112."], "first_starts_that_became_something_else_on_PET-MAD": {"SiHI2* + H*": 12, "SiI* + 2 H* + I*": 5, "SiH2* + 2 I*": 2, "SiH2I* + I*": 1}, "adsorption_energy_eV": {"reaction": "SiH2I2(g) → SiH2I2*", "rev-vdW-DF2": -2.84, "r²SCAN+rVV10": -2.76, "optB88-vdW": -2.7, "RPBE": -1.42, "range": "1.42 eV, 58% of their mean size (0.14 eV without RPBE)", "signs": "agree"}, "formation_energy_eV": {"reaction": "2 HI(g) + SiH4(g) → SiH2I2* + 2 H2(g)", "rev-vdW-DF2": -4.18, "r²SCAN+rVV10": -4.16, "optB88-vdW": -4.07, "RPBE": -2.65, "range": "1.53 eV, 41% of their mean size (0.11 eV without RPBE)", "signs": "agree"}, "desorption": {"about": "Whole, by detailed balance with an ideal gas, assuming that every collision sticks with no barrier, on 15 sites a nm². It may react sooner. The adsorbate's atoms vibrate harmonically on a rigid slab, with imaginary modes and those under 50 cm⁻¹ raised to that, which understates the entropy of what is loosely bound.", "°C": [200, 300, 400], "rev-vdW-DF2_zero_point_change_on_adsorbing_eV": -0.05, "free_energy_of_adsorption_at_10_Pa_eV": {"rev-vdW-DF2": [-1.56, -1.3, -1.04], "r²SCAN+rVV10": [-1.48, -1.21, -0.96], "optB88-vdW": [-1.42, -1.16, -0.9], "RPBE": [-0.14, 0.12, 0.38]}, "log10_rate_constant_per_s": {"rev-vdW-DF2": [-13.0, -7.8, -4.2], "r²SCAN+rVV10": [-12.1, -7.0, -3.6], "optB88-vdW": [-11.5, -6.6, -3.2], "RPBE": [2.1, 4.7, 6.4], "range": [15.1, 12.5, 10.6], "range_without_RPBE": [1.5, 1.2, 1.0]}}, "in_rev-vdW-DF2": {"bonded": "I to 1 Mo (×2); Si to 1 Mo and 1 Si; H to 1 Mo", "bonds_to_the_slab_Å": {"I1–Mo(s)": [2.87], "Si2–Mo(s)": [2.46], "Si2–Si(s)": [2.78], "H4–Mo(s)": [1.78], "I5–Mo(s)": [2.88]}, "own_bonds_Å": {"I1–Si2": 2.81, "Si2–H3": 1.5, "Si2–H4": 1.87, "Si2–I5": 2.8}, "bader_charge_e": -0.58, "bader_charges_e": {"I1": -0.35, "Si2": 1.11, "H3": -0.62, "H4": -0.36, "I5": -0.35}, "work_function_eV": {"clean": 4.45, "with_it": 4.58}, "d_band_centre_of_the_bonded_atoms_when_clean_eV": -0.11, "largest_move_of_a_slab_atom_Å": 0.16, "wavenumbers_cm-1": "37 52 57 81 102 104 145 186 297 320 564 641 771 1650 2093", "structure_Å": "I1 0.00 0.00 2.69; Si2 -1.53 2.31 2.23; H3 -2.01 2.40 3.65; H4 -3.28 2.69 1.70; I5 0.74 3.89 2.69; Mo(s) 0.70 -0.41 -0.07; Si(s) -0.07 2.03 -0.13; Mo(s) -2.64 2.53 0.04; Mo(s) 1.55 4.01 -0.07"}, "run_times": ["a search for a fragment's poses with the learned potential PET-MAD (89 atoms): 827 s on 16 vCPUs (Intel Xeon).", "relaxations with a learned potential, and not DFT (89 atoms): 17 s on one shared H100.", "rev-vdW-DF2 relaxation of a slab, 3 runs (84 to 89 atoms): 23 to 136 s each on 16 vCPUs (AMD EPYC, Intel Xeon).", "rev-vdW-DF2 single point on a slab, with a search for lower electronic states, 3 runs (84 to 89 atoms): 35 to 324 s each on 16 vCPUs (AMD EPYC, Intel Xeon).", "r²SCAN+rVV10 single point on a slab, with a search for lower electronic states, 2 runs (84 to 89 atoms): 137 to 251 s each on 16 vCPUs (AMD EPYC, Intel Xeon).", "optB88-vdW single point on a slab, with a search for lower electronic states, 2 runs (84 to 89 atoms): 63 to 81 s each on 16 vCPUs (AMD EPYC, Intel Xeon).", "RPBE single point on a slab, with a search for lower electronic states, 2 runs (84 to 89 atoms): 36 to 101 s each on 16 vCPUs (AMD EPYC, Intel Xeon).", "rev-vdW-DF2 force constants of an adsorbate by finite differences in the DFT code (89 atoms): 554 s on 16 vCPUs (AMD EPYC)."]}